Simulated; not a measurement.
{"formula": "TaIrAu", "space_group": "Imm2", "property": "orbital make-up of the electronic states", "method": {"name": "r²SCAN, with Löwdin's projections of the states", "program": "our DFT code", "known_error": "In our tests on 61 crystals, our DFT code and VASP agreed within 0.05 eV on a centre and 1 point on a share nine times in ten, but another choice of orbitals often changes a share by 10 to 60% of itself, and typically moves a centre by 0.1 eV, or by 0.3 for an early metal's d and 0.7 for a metal's p."}, "notes": ["Our DFT code projects the states on free atoms' orbitals, made orthogonal by Löwdin's method, and our own script averages over energy, so counts and shares are approximate.", "A shell's centre is the mean energy of the middle 80% of its filled states, over all its element's atoms, and its marks are the means around their 10% and 90% points. Its count includes its share of the bonds, so a formally empty shell has one too.", "Energies are from the Fermi level, and states are counted down to −12 eV, or −17 for Ta 5d. A shell may have gaps between its marks, so its centre is a mean and needn't be a level. Weight in a distant band can pull a mark far out, and the centre too.", "Densities of states are of both spins, and are converged to about 5%, except beside narrow peaks and in dips. Those at the Fermi level are averaged over about 0.1 eV, so beside a steep edge they take in its tail.", "The rest of the states lies in shells that aren't named, such as most elements' outer s, or in no orbital, as between the atoms. Most metals' empty p shells aren't projected on, so their neighbours' counts and shares take in part of that weight.", "These states are calculated without spin–orbit coupling, which would split Au 5d, Ir 5d and Ta 5d."], "values": {"filled_shells": {"Ta 5d": {"electrons_per_atom": 4.0, "centre_eV": -3.2, "lower_mark_eV": -6.7, "upper_mark_eV": -0.6}, "Ir 5d": {"electrons_per_atom": 8.0, "centre_eV": -3.07, "lower_mark_eV": -6.1, "upper_mark_eV": -1.2}, "Au 5d": {"electrons_per_atom": 9.5, "centre_eV": -5.52, "lower_mark_eV": -6.9, "upper_mark_eV": -2.7}}, "states_at_the_fermi_level_per_eV_per_atom": 0.44, "mean_states_per_eV_per_atom_in_ranges_from_the_fermi_level": {"−1.5 to 0 eV": 0.69, "−0.3 to 0 eV": 0.49, "0 to 0.3 eV": 0.46, "0 to 1.5 eV": 0.47}, "shares_at_the_fermi_level_percent": {"Ta 5d": 54, "Ir 5d": 27, "Au 5d": 5, "the rest": 13}, "states_at_the_fermi_level_per_eV_per_atom_of_its_element": {"Ta 5d": 0.71, "Ir 5d": 0.36, "Au 5d": 0.069}}, "structure": {"cell": {"a": 2.951, "b": 3.821, "c": 8.625}, "sites": [["Ta", "2a", 0, 0, 0], ["Ir", "2a", 0, 0, 0.3494], ["Au", "2a", 0, 0, 0.6745]], "relaxed_in": "r²SCAN", "starting_structure": "a calculated one from the Alexandria database"}, "ground_state": {"method": "r²SCAN", "program": "our DFT code", "energy_above_hull_meV_per_atom": 64, "magnetic_order": "none"}, "notes_on_the_results": {"notes": ["Within 1.5 eV of the Fermi level the density of states, per eV and atom and averaged over about 0.1 eV, is highest (1.67) at −1.35 eV. It stays above half of that from −1.53 to −1.12 eV, which reaches beyond those 1.5 eV. Within 1.5 eV of the Fermi level it is lowest (0.37) at −0.50 eV."]}, "run_times": {"this_property": ["Our DFT code, r²SCAN single point with density of states (3 atoms, 13×13×13 k-mesh, 23×23×23 k-mesh for the density of states): 15 s on 16 vCPUs (AMD EPYC)."]}}